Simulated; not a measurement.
{"formula": "Cs3In2P3", "space_group": "P2_1/m", "property": "electric field gradients and quadrupole couplings", "method": {"name": "r²SCAN+rVV10", "program": "dft", "known_error": "In our tests on 74 crystals, 83 quadrupole couplings of various elements lay typically 10% from the measured ones, and within 25% four times in five, though small ones can be far off."}, "notes": ["The gradients are for atoms at rest. Vzz is the tensor's principal value of largest size. A coupling is the size of eQVzz/h, for the isotope's tabulated quadrupole moment Q (Stone, IAEA, INDC(NDS)-0833, 2021). A site's number counts its element's sites in the structure's order.", "Spin–orbit coupling is left out, which can move the gradients at and beside In. In our tests it moved some heavy elements' by next to nothing, and Bi's in Bi₂Se₃ by over half.", "The remaining notes are on the crystal's structure and ground state.", "The gap in r²SCAN+rVV10 is typically 20 to 30% too narrow, by our tests."], "structure": {"cell": {"a": 7.987, "b": 6.364, "c": 11.021, "beta": 109.7}, "sites": [["Cs", "2e", 0.0294, 0.25, 0.146], ["Cs", "2e", 0.3514, 0.25, 0.9325], ["Cs", "2e", 0.9473, 0.25, 0.5844], ["In", "4f", 0.4841, -0.0005, 0.3415], ["P", "2e", 0.3173, 0.25, 0.465], ["P", "2e", 0.6692, 0.25, 0.2575], ["P", "2e", 0.7308, 0.25, 0.8213]], "relaxed_in": "r²SCAN+rVV10", "starting_structure": "a guess, made by putting other elements into another crystal's structure, and relaxing or resizing it with learned potentials"}, "values": {"sites": {"Cs1": {"Vzz_1e21_V_per_m2": -8.4, "asymmetry": 0.25, "isotope": "133Cs", "quadrupole_coupling_size_MHz": 0.697, "highest_NQR_line_MHz": 0.148}, "Cs2": {"Vzz_1e21_V_per_m2": -4.43, "asymmetry": 0.29, "isotope": "133Cs", "quadrupole_coupling_size_MHz": 0.368, "highest_NQR_line_MHz": 0.078}, "Cs3": {"Vzz_1e21_V_per_m2": -9.11, "asymmetry": 0.44, "isotope": "133Cs", "quadrupole_coupling_size_MHz": 0.755, "highest_NQR_line_MHz": 0.159}, "In": {"Vzz_1e21_V_per_m2": -10.6, "asymmetry": 0.75, "Vzz_axis": "at 29° to its shortest bond (to P)", "isotope": "115In", "quadrupole_coupling_size_MHz": 198, "highest_NQR_line_MHz": 31.5}, "P1": {"Vzz_1e21_V_per_m2": -3.3, "asymmetry": 0.18}, "P2": {"Vzz_1e21_V_per_m2": -7.16, "asymmetry": 0.2}, "P3": {"Vzz_1e21_V_per_m2": -7.14, "asymmetry": 0.06}}}, "ground_state": {"method": "r²SCAN+rVV10", "program": "dft", "energy_above_hull_meV_per_atom": 0, "magnetic_order": "none"}, "notes_on_the_results": {"notes": ["By Löwdin's projections, In's p orbital along the axis of Vzz holds 0.61 electrons, and the two across it 0.55 each on average. These counts move charge from anions to cations, so they compare only between sites with like neighbours, and to about 0.03 electron. In our tests an imbalance of under 0.2 electron followed the gradient poorly."]}, "run_times": {"this_property": ["r²SCAN+rVV10 single point with electric field gradients (16 atoms, 72 k-points): 6 s on 16 vCPUs (AMD EPYC).", "r²SCAN+rVV10 single point (16 atoms, 72 k-points): 9 s on 16 vCPUs (AMD EPYC).", "Together these used 4.0 vCPU-minutes."]}}